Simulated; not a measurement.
{"formula": "Li3CdSi", "space_group": "Cmcm", "property": "relaxed structure and formation energy", "method": {"name": "r²SCAN", "program": "dft", "known_error": "On alloys and other crystals with few anions or none in our tests, it missed measured formation enthalpies by 0.05 eV per atom and volumes by 1.5% on average. Its competing phases and elements may have used any of our builds. Put on one zero, their energies agreed within 0.13 meV per atom in nine of ten, but about one magnetic run in fifty ended in another state."}, "notes": ["A learned potential took the relaxation's first steps, and DFT finished it. No distortion of lower symmetry was looked for, except any that an order of spins or orbitals brings, so the crystal may be unstable against one.", "The hull is built from a list of measured and predicted phases of these elements, in the same method. Most of those were relaxed by a learned potential and then loosely by DFT, which in a few left the potential's cell as it was.", "The states at the Fermi level are averaged over about 0.1 eV.", "A label such as Li1 counts that element's sites, in the structure's order.", "The formation energy is relative to bcc Li, hcp Cd and diamond Si.", "Our list of phases has no other structure of this formula, so none was compared."], "values": {"formation_energy_eV_per_atom": -0.268, "energy_above_hull_meV_per_atom": 0, "cohesive_energy_eV_per_atom": 2.36, "band_gap_eV": 0.0, "states_at_fermi_level_per_eV_per_atom": 0.17, "unenhanced_sommerfeld_coefficient_mJ_per_K2_per_mol_of_atoms": 0.41, "density_g_per_cm3": 3.39, "volume_Å3_per_atom": 15.8, "magnetic_order": "none", "dimensions_of_bonding": 3, "is_polar": false, "nearest_neighbours_Å": {"Li–Li": 2.62, "Cd–Si": 2.68, "Li–Si": 2.68}, "neighbours": {"Li1": "2 Si at 2.75 Å, 5 Li (2 at 2.79, 2 at 2.84 and 1 at 3.10 Å) and 6 Cd (2 at 2.85 and 4 at 3.16 Å) [1 more Si at 3.30 Å]", "Li2": "9 Li (4 at 2.62 to 2.65 and 5 at 3.10 to 3.16 Å), 4 Si (2 at 2.68 and 2 at 2.72 Å) and 1 Cd at 3.01 Å", "Li3": "6 Li (2 at 2.62, 2 at 2.65 and 2 at 2.79 Å), 2 Cd at 2.78 Å and 5 Si (1 at 2.91 and 4 at 3.17 Å)", "Cd": "2 Si at 2.68 Å, 9 Li at 2.78 to 3.16 Å and 2 Cd at 2.93 Å", "Si": "2 Cd at 2.68 Å and 11 Li at 2.68 to 3.17 Å [1 more Li at 3.30 Å]"}, "lowest_mixture_of_other_formulas": [{"formula": "Li5Si2", "space_group": "R-3m", "share_of_atoms": 0.56, "formation_energy_eV_per_atom": -0.284, "structure_is_by_analogy": true}, {"formula": "Li3Cd4", "space_group": "C2/m", "share_of_atoms": 0.28, "formation_energy_eV_per_atom": -0.25, "structure_is_by_analogy": true}, {"formula": "Li2CdSi", "space_group": "P6_3/mmc", "share_of_atoms": 0.16, "formation_energy_eV_per_atom": -0.247, "structure_is_by_analogy": true}], "energy_above_that_mixture_meV_per_atom": 0}, "structure": {"cell": {"a": 4.436, "b": 15.8, "c": 4.509}, "sites": [["Li", "4c", 0, 0.0546, 0.25], ["Li", "4c", 0, 0.2506, 0.25], ["Li", "4c", 0, 0.6618, 0.25], ["Cd", "4c", 0, 0.4409, 0.25], ["Si", "4c", 0, 0.846, 0.25]], "relaxed_in": "r²SCAN", "before_relaxation": {"source": "a calculated one from the Alexandria database", "space_group": "Cmcm", "cell": {"a": 4.427, "b": 16.128, "c": 4.467}, "sites": [["Li", "4c", 0, 0.0568, 0.25], ["Li", "4c", 0, 0.2507, 0.25], ["Li", "4c", 0, 0.6633, 0.25], ["Cd", "4c", 0, 0.4404, 0.25], ["Si", "4c", 0, 0.8433, 0.25]]}}, "notes_on_the_results": {"notes": ["The relaxed crystal is itself among the listed phases, one from Alexandria.", "No moments survive from a start with parallel spins."]}, "run_times": {"relaxation_and_ground_state": ["The learned potential PET-MAD, first guess at the structure, which DFT may not use (10 atoms): 9 s on 4 vCPUs (AMD EPYC).", "r²SCAN single point, 4 runs (10 atoms): from 8 s (75 k-points, spin-polarised) to 19 s (576 k-points) on 4 vCPUs (Intel Xeon), summing to 52 s.", "r²SCAN relaxation (10 atoms, 280 k-points, 6 steps): 5 s on 16 vCPUs (AMD EPYC).", "r²SCAN single point with band energies (10 atoms, 280 k-points, bands at 262 k-points): 4 s on 16 vCPUs (AMD EPYC).", "Together these used 6.5 vCPU-minutes."]}}